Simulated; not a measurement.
{"formula": "U2Ti", "space_group": "P6/mmm", "property": "surface energy and work function", "of": {"face": "(1 0 -1 0)", "termination": "half a plane of Ti, with U at 1.37 Å beneath it as cut"}, "method": {"name": "r²SCAN on a slab", "program": "dft", "known_error": "In our r²SCAN tests, work functions were 0.2 eV too low on average and up to 0.7 (37 faces of 16 crystals), and five elements' mean surface energies within 21% of measurement; compounds' are untested."}, "notes": ["The slab has no spin, so any moment that U would take up at the face is left out.", "The surface stress is rough: in our test on one face of a metal, it went from 0.8 to 1.9 N/m with the mesh and the thickness.", "The cut leaves half of one plane on each side, and a face that ends in a whole plane can have very different values.", "The cut breaks 45.4 U–Ti (3.08 Å) and 7.6 U–U (2.74 Å) bonds per nm², for the two new faces together.", "The slab is bare and stoichiometric. A learned potential (PET-OMat) chose its cut and starting positions, from which r²SCAN relaxed it. A reconstruction may have been missed, and no other thickness was tried.", "The values leave out spin–orbit coupling.", "The remaining notes are on the crystal's structure and ground state.", "DFT can miss strong correlation in the 5f bands of uranium, so the real states at the Fermi level may be quite different."], "caution": "Some of these results are doubtful; see the notes after them.", "values": {"surface_energy_J_per_m2": 2.38, "work_function_eV": 3.5, "tensile_surface_stress_averaged_over_directions_N_per_m": 2.5, "outer_atoms_move_out_from_slab_middle_A": {"Ti": -0.12}}, "structure": {"cell": {"a": 4.749, "c": 2.784}, "sites": [["U", "2c", "1/3", "2/3", 0], ["Ti", "1b", 0, 0, 0.5]], "relaxed_in": "r²SCAN", "starting_structure": "a measured one from the Crystallography Open Database", "slab": {"atoms": 24, "thickness_A": 16.5, "surface_cell": {"a": 2.78, "b": 9.5, "gamma": 90.0}}}, "ground_state": {"method": "r²SCAN", "program": "dft", "energy_above_hull_meV_per_atom": 0, "magnetic_order": "none"}, "notes_on_the_results": {"notes": ["Those differ slightly, which adds to the error of any difference between the runs, and can by itself fail a check.", "Another cut of this face gives 2.57 J/m².", "The remaining notes are on the crystal's structure and ground state.", "Its volume ends 5% smaller than in the measured structure from which it began, which is beyond the usual error."]}, "run_times": {"this_property": ["The learned potential PET-OMat, first guess at the structure, which DFT may not use (3 atoms): 7 s on 4 vCPUs (Intel Xeon).", "The learned potential PET-OMat, screening and relaxations of candidate slabs, 3 runs (at most 112 atoms): from 20 s (1 face) to 72 s (11 faces) on 16 vCPUs (AMD EPYC), summing to 1.9 min.", "r²SCAN relaxation in a fixed cell (21 atoms, 64 k-points, cell with vacuum, 6 steps): 9.4 min on 4 vCPUs (AMD EPYC 9R45).", "r²SCAN relaxation in a fixed cell (36 atoms, 40 k-points, cell with vacuum, 5 steps): 14 min on 16 vCPUs (Intel Xeon).", "r²SCAN single point, 3 runs: from 19 s (6 atoms, 2,016 k-points) to 3.7 min (36 atoms, 84 k-points, cell with vacuum) on 16 vCPUs (AMD EPYC), summing to 6.7 min.", "r²SCAN single point (3 atoms, 4,176 k-points): 1.9 min on 4 vCPUs (Intel Xeon Platinum 8488C).", "r²SCAN relaxation in a fixed cell, 3 runs (cell with vacuum): from 18 s (12 atoms, 104 k-points, 4 steps) to 53 s (24 atoms, 52 k-points, 4 steps) on 16 vCPUs (AMD EPYC), summing to 97 s.", "r²SCAN single point, 3 runs: from 17 s (6 atoms, 1,920 k-points) to 51 s (24 atoms, 120 k-points, cell with vacuum) on 16 vCPUs (AMD EPYC), summing to 89 s.", "r²SCAN single point, 3 runs: from 13 s (3 atoms, 3,456 k-points) to 64 s (18 atoms, 144 k-points, cell with vacuum) on 4 vCPUs (AMD EPYC), summing to 2.1 min.", "Together these used 7.7 vCPU-hours.", "These runs were for 5 cuts of its faces together."]}}